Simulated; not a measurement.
{"formula": "Y3CuSiS7", "space_group": "P6_3", "property": "band gap under pressure", "method": {"name": "r²SCAN, from cells of slightly less and more volume with the shape and atoms relaxed, at 0 K", "program": "dft", "known_error": "In our tests of r²SCAN on nine mostly stiff crystals without moments, the gap's dE/d ln V was on average 1.0 eV from the measured one and its dE/dP 7 meV per GPa, though a soft crystal's error per GPa can be many times that."}, "notes": ["The remaining notes are on the crystal's structure and ground state.", "r²SCAN puts Cu's and Ag's filled d levels too high, so such a compound's gap is typically 0.6 to 1.1 eV too narrow, and can close."], "structure": {"cell": {"a": 9.887, "c": 5.704}, "sites": [["Y", "6c", 0.1291, 0.3574, 0], ["Cu", "2a", 0, 0, 0.4558], ["Si", "2b", "1/3", "2/3", 0.5892], ["S", "2b", "1/3", "2/3", 0.2209], ["S", "6c", 0.0941, 0.2565, 0.4713], ["S", "6c", 0.1072, 0.5835, 0.7375]], "relaxed_in": "r²SCAN", "starting_structure": "a calculated one from the Materials Project"}, "values": {"gap_slope_with_pressure_meV_per_GPa": -26.8, "gap_slope_with_log_volume_eV": 1.95, "least_direct_gap_slope_with_log_volume_eV": 1.47, "hydrostatic_bulk_modulus_GPa": 72.5}, "ground_state": {"method": "r²SCAN", "program": "dft", "energy_above_hull_meV_per_atom": 0, "band_gap_eV": 2.06, "magnetic_order": "none"}, "notes_on_the_results": {"notes": ["With 2% less and more volume (steps of 0.02 in ln V), and the shape and atoms relaxed, the pressure changes by +1.54 and −1.36 GPa, which is a bulk modulus of 72.5 GPa. Each 1% of volume changes a by 0.26% and c by 0.47%.", "The r²SCAN gap changes by −38 meV when squeezed and by +40 meV when stretched, so dE/d ln V is 1.95 eV and dE/dP is −26.8 meV per GPa.", "The least direct gap changes by −28 meV when squeezed and by +31 meV when stretched, so its dE/d ln V is 1.47 eV and its dE/dP is −20.3 meV per GPa."]}, "run_times": {"this_property": ["r²SCAN relaxation in a fixed cell, 7 runs (24 atoms, 112 k-points): from 20 s (4 steps) to 37 s (5 steps) on 16 vCPUs (AMD EPYC), summing to 3.1 min.", "r²SCAN single point with band energies, 3 runs (24 atoms, 36 k-points, bands at 36 k-points): 17 to 19 s each on 16 vCPUs (AMD EPYC), summing to 54 s.", "Together these used 64 vCPU-minutes."]}}